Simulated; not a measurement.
{"formula": "Li2La2O2TeSe", "space_group": "P4mm", "property": "refractive index and optical absorption", "method": {"name": "r²SCAN by independent particles, moved to HSE06's gap, without excitons, local fields, phonons or spin–orbit coupling", "program": "dft", "known_error": "In our tests on 54 crystals with direct gaps over 1.2 eV, it missed the refractive index measured below the gap by 3% on average, while Abbe numbers were about a quarter too high, and absorption near the edge was often only half the measured."}, "notes": ["If p, d or f levels of Te form a band edge, spin–orbit coupling mixes them, which can brighten a weak or forbidden transition, though not one that parity forbids, and can shrink the spread between polarisations. r²SCAN misplaces the f levels of La, so the transitions from or to them are unreliable.", "The onsets share the error of HSE06's gap. In our tests on 150 semiconductors to which it gave 1 to 4 eV, HSE06 missed the measured gap by 0.3 eV on average, and was up to about 1 eV too narrow in ionic ones.", "The remaining notes are on the crystal's structure and ground state.", "The gap in r²SCAN is typically 20 to 30% too narrow, by our tests.", "With spin–orbit coupling a gap in r²SCAN is usually too narrow, so it needn't be nearer the real one than the gap without."], "caution": "Some of these results are doubtful; see the notes after them.", "values": {"refractive_index_at_long_wavelengths": 2.33, "electronic_permittivity": 5.43, "refractive_index_at_589_nm": 2.45, "refractive_index_at_589_nm_by_polarisation": {"across c": 2.48, "along c": 2.4}, "birefringence_at_long_wavelengths": 0.064, "birefringence_at_589_nm": 0.078, "abbe_number": 14, "onset_of_direct_absorption_at_1_per_μm_eV": 3.39, "onset_above_band_gap_eV": 0.35, "onset_of_direct_absorption_at_10_per_μm_eV": 3.9, "direct_absorption_at_589_nm_per_μm": 0, "efficiency_of_an_ideal_solar_cell_0.5_μm_thick_by_direct_absorption_percent": 1.9}, "structure": {"cell": {"a": 4.161, "c": 9.403}, "sites": [["Li", "2c", 0.5, 0, 0], ["La", "1a", 0, 0, 0.3524], ["La", "1b", 0.5, 0.5, 0.6045], ["O", "2c", 0.5, 0, 0.4778], ["Te", "1a", 0, 0, 0.8108], ["Se", "1b", 0.5, 0.5, 0.1614]], "relaxed_in": "r²SCAN", "starting_structure": "a calculated one from the Open Quantum Materials Database"}, "ground_state": {"method": "r²SCAN", "program": "dft", "energy_above_hull_meV_per_atom": 6, "magnetic_order": "none"}, "notes_on_the_results": {"notes": ["Every transition is moved up by 0.28 eV, which makes the least direct gap 3.06 eV, as in HSE06. That is also its band gap, to within 0.02 eV.", "The transition across r²SCAN's least direct gap, at Γ, is weak: its Kane energy 2|p|²/m is 0.11 eV, as a mean over polarisations (0.16 across c and 0.00 along c). That is summed over the 2 transitions within about 0.03 eV of the lowest. The first transition at that point whose mean Kane energy is 1 eV or more lies 0.74 eV higher.", "Direct absorption that is under 1 per μm, but can still matter in a thick piece, begins at the least direct gap of 3.06 eV.", "Some polarisation reaches 1 per μm at 3.37 eV, and at 3.74 eV all of them do, a spread of 0.38 eV. By axis, it is first reached at 3.37 eV across c and 3.74 eV along c.", "Up to 10 eV, the mean ε₂, smoothed by 0.1 eV, has peaks of 9.7 at 4.9 eV, 9.0 at 6.9 eV and 4.9 at 9.1 eV.", "Sunlight (AM1.5G) offers 1.6 mA/cm² above the band gap of 3.04 eV, of which a film 500 nm thick on a mirror, with no reflection at its front, absorbs 0.8. With only the radiative loss of a perfect absorber with that gap, a film's efficiency would be 1.9%.", "Spin–orbit coupling, which is left out, narrows the least direct gap by 0.27 eV, and may move the onsets by as much."]}, "run_times": {"this_property": ["HSE06 single point with band energies (8 atoms, 64 k-points, bands at 2 k-points): 8 s on 16 vCPUs (AMD EPYC).", "r²SCAN single point with independent-particle optics (8 atoms, 100 k-points, 50-point k-mesh for the optics, 92 bands, k·p interpolation between the k-points): 76 s on 4 vCPUs (Intel Xeon).", "r²SCAN single point with independent-particle optics (8 atoms, 100 k-points, 1 k-point for the optics, 40 empty bands): 21 s on 4 vCPUs (Intel Xeon).", "Together these used 8.6 vCPU-minutes."]}}